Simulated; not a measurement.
{"formula": "BaEr2CuO5", "space_group": "Pnma", "property": "magnetic ground state among collinear orders", "method": {"name": "r²SCAN", "program": "our DFT code", "known_error": "On insulators without a U in our tests, it told rightly whether a magnet has a net moment or is an antiferromagnet in 124 of 135, missed measured ordered moments by 0.4 μB on average, and gave an order to 9 of 22 that really have none. Its competing phases and elements may have used any of our builds. Put on one zero, their energies agreed within 0.13 meV per atom in nine of ten, but about one magnetic run in fifty ended in another state."}, "notes": ["The moments are spins alone, and a site's is that within a sphere whose radius is about 0.4 of its atom's shortest bond.", "A label such as O2 counts that element's sites, in the structure's order.", "Er is calculated as trivalent, with its 4f electrons held in the core, so their moment and levels are left out. Its PAW file is pslibrary's, regenerated with an added f projector that was set by agreement with VASP."], "caution": "Some of these results are doubtful; see the notes after them.", "values": {"magnetic_order_without_4f_moments": "antiferromagnetic", "kind_of_order_is_decided_in_this_method": true, "net_moment_without_4f_moments_μB_per_formula_unit": 0.0, "site_moments_without_4f_moments_μB": {"Cu": [0.63, -0.63], "O2": [0.08, -0.08], "O3": [0.09, -0.09]}, "list_of_orders": [{"order": "the ground state's order (spins opposed in half of the Cu–Cu pairs at 5.00 Å, half at 5.68 Å, none at 6.05 Å and all at 7.08 Å)", "energy_meV_per_magnetic_atom": -10.7}, {"order": "spins opposed in half of the Cu–Cu pairs at 5.00 Å, half at 5.68 Å, none at 6.05 Å and none at 7.08 Å", "energy_meV_per_magnetic_atom": -10.7}, {"order": "spins opposed in none of the Cu–Cu pairs at 5.00 Å, all at 5.68 Å, all at 6.05 Å and none at 7.08 Å", "energy_meV_per_magnetic_atom": -8.4}, {"order": "spins opposed in half of the Cu–Cu pairs at 5.00 Å, half at 5.68 Å, half at 6.05 Å and all at 7.08 Å", "energy_meV_per_magnetic_atom": -7.3}, {"order": "spins opposed in all of the Cu–Cu pairs at 5.00 Å, none at 5.68 Å, all at 6.05 Å and none at 7.08 Å", "energy_meV_per_magnetic_atom": -6.7}, {"order": "parallel spins", "energy_meV_per_magnetic_atom": 0}]}, "structure": {"cell": {"a": 12.057, "b": 5.615, "c": 7.076}, "sites": [["Ba", "4c", 0.0953, 0.25, 0.07], ["Er", "4c", 0.2122, 0.25, 0.6158], ["Er", "4c", 0.4258, 0.25, 0.8977], ["Cu", "4c", 0.3392, 0.25, 0.2842], ["O", "4c", 0.399, 0.25, 0.584], ["O", "8d", 0.0677, -0.0055, 0.6632], ["O", "8d", 0.2276, 0.0036, 0.3573]], "relaxed_in": "r²SCAN", "starting_structure": "a measured one from the Crystallography Open Database"}, "ground_state": {"method": "r²SCAN", "program": "our DFT code", "energy_above_hull_meV_per_atom": 0}, "notes_on_the_results": {"notes": ["By their coarse meshes of k-points, the list's energies can be several meV off.", "Spins are opposed in half of the Cu–Cu pairs at 5.00 Å and in all at 5.62 Å. The spins form alternating (011) layers, 4.4 Å apart.", "This is the lowest state found from 14 collinear starts. The list's distances and energies, per Cu, are from rougher runs with fewer k-points, on the structure relaxed from parallel spins. With the full k-points, and relaxed only where that promised a gain, this state lies 10.7 meV per Cu below parallel spins. Relaxing this order promised next to no gain, so its structure is the one to which the parallel start relaxed. The list leaves out further states, from −7.3 up.", "Without a U, the gap in r²SCAN of a compound with moments on an open d shell can be several times too narrow."]}}